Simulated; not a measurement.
{"fragment": "CH3C(CH)OH", "formula": "C3H5O", "face": "RuAl(110)", "about": "Part of a network of reactions for the thermal atomic layer deposition of RuAl on itself. The slab was cut from the crystal at rev-vdW-DF2's lattice (a = 2.993 Å), and is 6.3 Å thick, with its lowest 50% of atoms held and Al and Ru outermost. In rev-vdW-DF2 its surface energy is 42% above that of the lowest face that was tried, (100), at chemical potentials midway between those of the film's equilibria with its two neighbouring solids. In rev-vdW-DF2's tests of this slab with Cl, CO and an adatom, a finer k-mesh than the energies' moved an energy of adsorption by up to 0.007 eV (0.4%), a wider cell (where the site was the same) by 0.01 eV (0.6%), and more held layers by 0.05 eV (2.7%), where the percentages are of those energies' mean size. The clean slab has no moment in rev-vdW-DF2, but r²SCAN+rVV10 has a magnetic state that is 1 meV an atom lower, which isn't used.", "method": "Plane-wave PAW DFT. rev-vdW-DF2 made the structures and vibrations, from starts that learned potentials proposed, and r²SCAN+rVV10, optB88-vdW and RPBE are single points on those structures. optB88-vdW is close kin to rev-vdW-DF2, so their agreement shows little, and RPBE has no dispersion, so it binds large fragments too weakly. A star marks what is adsorbed. Each fragment is alone in its cell on a clean face, where a film that grows is crowded and rough. Energies are electronic, with no zero-point energy unless they say so. The slab is Al32Ru32, with its lowest 32 atoms held, in a cell of 1.01 nm² by 25 Å, with a dipole correction. Its k-mesh is 2×2 shifted for structures and 3×3 for energies, which are extrapolated from a Gaussian smearing of 0.2 eV. Each energy had a search for lower electronic states. rev-vdW-DF2's also tested for a magnet, and the other methods have spin only where it found one. Free molecules and solids were relaxed in rev-vdW-DF2 too, in cells and meshes of their own, and each method has one cutoff for them and the slab. Atoms count as bonded within 1.22 times the sum of their covalent radii plus 0.1 Å, and hollows of different stacking aren't told apart. Wavenumbers are with the slab held still, so by the reduced mass the stretch of a bond to one of its atoms is too low, by up to about half where that atom is much the lighter.", "search": "The learned potential PET-MAD relaxed 112 starts, which were made by docking it at random sites. It then tried 64 changes to the lowest. Another learned potential relaxed 144 more starts. DFT relaxed 3 of the proposed structures.", "known_errors": ["Against 9 binding energies of H, O and small molecules on Ru, Rh and Ir, derived from measurements, the mean absolute error was 0.33 eV (29% of the mean size) in rev-vdW-DF2, 0.49 (43%) in r²SCAN+rVV10, 0.33 (29%) in optB88-vdW and 0.29 (25%) in RPBE. In rev-vdW-DF2, all of them were too strong. RPBE's error is mostly that of NH₃ and two alkanes, which it binds too weakly or not at all. In rev-vdW-DF2, 7 differences between them of over 0.2 eV (0.61 on average) were 25% off, and 100% had the right sign. So rev-vdW-DF2 missed our pass mark (0.2 eV and 25%, with differences under 50% off and 85% right in sign). Trends between faces are barely tested. No measured case had a halogen, a precursor or a large ligand, or was on Mo or a compound.", "A random 75 early fragments were searched again, about three times as hard and from another seed. In rev-vdW-DF2 that found a state over 0.1 eV lower (3% of a mean formation energy) in 6 of them, by at most 0.8 eV. The larger ones among them had had about 50 to 65 starts on PET-MAD, where later ones have 112."], "first_starts_that_became_something_else_on_PET-MAD": {"CH3CCH* + OH*": 3}, "formation_energy_eV": {"reaction": "3 CH4(g) + H2O(g) → CH3C(CH)OH* + 4.5 H2(g)", "rev-vdW-DF2": 2.18, "r²SCAN+rVV10": 2.4, "optB88-vdW": 2.22, "RPBE": 3.62, "range": "1.44 eV, 55% of their mean size (0.22 eV without RPBE)", "signs": "agree"}, "in_rev-vdW-DF2": {"bonded": "C to 1 Al and 2 Ru; C to 1 Ru; O to 1 Al", "bonds_to_the_slab_Å": {"C1–Ru(s)": [2.08, 2.18], "C1–Al(s)": [2.28], "C3–Ru(s)": [2.11], "O8–Al(s)": [1.98]}, "own_bonds_Å": {"C1–H2": 1.11, "C1–C3": 1.45, "C3–C4": 1.5, "C4–H5": 1.1, "C4–H6": 1.11, "C4–H7": 1.1, "C3–O8": 1.5, "O8–H9": 0.99}, "bader_charge_e": -0.91, "bader_charges_e": {"C1": -0.57, "H2": 0.01, "C3": 0.2, "C4": 0.05, "H5": 0.02, "H6": -0.01, "H7": 0.02, "O8": -1.17, "H9": 0.55}, "work_function_eV": {"clean": 4.91, "with_it": 4.3}, "d_band_centre_of_the_bonded_atoms_when_clean_eV": -0.83, "largest_move_of_a_slab_atom_Å": 0.13, "poses_and_their_eV_above_it_on_the_structures_mesh": [["C to 1 Al and 2 Ru; C to 1 Ru; O to 1 Al", 0.0], ["C to 1 Al and 2 Ru; H to 1 Ru", 0.36], ["C to 1 Al and 2 Ru; C to 1 Ru", 0.37]], "structure_Å": "C1 0.00 0.00 1.50; H2 -0.77 0.48 2.14; C3 1.34 0.15 2.02; C4 1.64 0.92 3.28; H5 2.71 1.18 3.34; H6 1.39 0.32 4.17; H7 1.06 1.85 3.30; O8 2.16 -1.10 2.01; H9 1.68 -1.80 2.52; Al(s) -1.30 1.06 -0.05; Ru(s) -0.45 -1.43 0.06; Ru(s) 1.31 1.05 0.10; Al(s) 2.22 -1.45 0.06"}, "run_times": ["a search for a fragment's poses with the learned potential PET-MAD (73 atoms): 553 s on 16 vCPUs (Intel Xeon).", "relaxations with a learned potential, and not DFT (73 atoms): 7 s on one shared H100.", "rev-vdW-DF2 relaxation of a slab, 4 runs (64 to 73 atoms): 22 to 150 s each on 16 vCPUs (AMD EPYC, Intel Xeon).", "rev-vdW-DF2 single point on a slab, with a search for lower electronic states, 3 runs (64 to 73 atoms): 15 to 615 s each on 16 vCPUs (AMD EPYC, Intel Xeon).", "r²SCAN+rVV10 single point on a slab, with a search for lower electronic states, 2 runs (64 to 73 atoms): 164 to 202 s each on 16 vCPUs (Intel Xeon).", "optB88-vdW single point on a slab, with a search for lower electronic states, 2 runs (64 to 73 atoms): 29 s each on 16 vCPUs (AMD EPYC).", "RPBE single point on a slab, with a search for lower electronic states, 2 runs (64 to 73 atoms): 24 to 49 s each on 16 vCPUs (AMD EPYC, Intel Xeon).", "rev-vdW-DF2 force constants of an adsorbate by finite differences in the DFT code, 2 runs (73 atoms): 453 to 1,629 s each on 16 vCPUs (Intel Xeon)."]}